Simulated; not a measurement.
{"formula": "La6GaSi2", "space_group": "Immm", "property": "plasma frequency and Fermi velocity", "method": {"name": "r²SCAN", "program": "The DFT code and BoltzTraP2 26.3.1", "known_error": "In our tests on 28 metals, its plasma frequencies missed the measured ones by 13% in the median and were mostly too high, most of all in the magnets Fe and FeSn, at 1.7 and 2.6 times the measured."}, "notes": ["BoltzTraP2 interpolated the bands from 439 irreducible k-points. The sums over the Fermi surface are at 300 K, without spin–orbit coupling. The plasma frequency is Drude's, unscreened. All electrons are taken to have one mean free path λ, which isn't calculated. Correlations that make electrons heavier are left out."], "structure": {"cell": {"a": 9.966, "b": 10.378, "c": 10.553}, "sites": [["La", "8l", 0, 0.1996, 0.2462], ["La", "8m", 0.2882, 0, 0.3241], ["La", "8n", 0.2643, 0.1768, 0], ["Ga", "2a", 0, 0, 0], ["Ga", "2c", 0.5, 0.5, 0], ["Si", "4g", 0, 0.3772, 0], ["Si", "4j", 0.5, 0, 0.1121]], "relaxed_in": "r²SCAN", "starting_structure": "a calculated one from the Alexandria database"}, "values": {"plasma_frequency_eV": 1.55, "rms_fermi_velocity_1e5_m_per_s": 1.84, "resistivity_times_mean_free_path_1e-16_ohm_m2": 40.6, "lowest_plasma_frequency_eV": 1.27, "highest_plasma_frequency_eV": 1.71, "resistivity_times_mean_free_path_along_best_axis_1e-16_ohm_m2": 33.1, "resistivity_times_mean_free_path_along_worst_axis_1e-16_ohm_m2": 61.0}, "ground_state": {"method": "r²SCAN", "program": "dft", "energy_above_hull_meV_per_atom": 22, "magnetic_order": "none"}, "notes_on_the_results": {"notes": ["The plasma frequency is 1.71 eV along b, 1.63 along c and 1.27 along a, with a root mean square of 1.55. On their own k-mesh, these sums have 0.82 states per eV and atom at the Fermi level.", "The resistivity times λ is 33.1 × 10⁻¹⁶ Ω m² along b, 36.6 along c and 61.0 along a, with a harmonic mean of 40.6."]}, "run_times": {"this_property": ["r²SCAN single point with band energies, 7 runs (18 atoms, 96 k-points): from 21 s (bands at 38 k-points) to 87 s (bands at 320 k-points) on 16 vCPUs (AMD EPYC), summing to 6.8 min.", "BoltzTraP2, band interpolation and Boltzmann transport, 4 runs (18 atoms, 13 bands): from 3 s (38 irreducible k-points) to 4 s (439 irreducible k-points) on 4 vCPUs (AMD EPYC), summing to 13 s.", "Together these used 1.8 vCPU-hours."]}}